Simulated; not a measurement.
{"formula": "Ca2NiIr3Si4", "space_group": "P-4m2", "property": "Bader charges", "method": {"name": "r²SCAN, with Bader's analysis of the density", "program": "our DFT code", "known_error": "In our tests on over 100 crystals, our DFT code's and VASP's mean charges of an element differed by 0.01 e in the median, and by about 0.3 e at most, in perchlorates, where our DFT code's match a calculation with all the electrons."}, "notes": ["Sites are numbered by element in the order of the structure's list, and are given only where an element's atoms differ by 0.05 e or more.", "A Bader charge is not an oxidation state: in a salt it's usually smaller, and in an alloy it also counts how the atoms share the space.", "Our own script averages the atoms' charges, and gives any maximum of the density on a bond between two like atoms of a non-metal or metalloid to those atoms.", "Electrons between the atoms, as in an electride, count as an atom's unless the density has a maximum there.", "The values leave out spin–orbit coupling."], "structure": {"cell": {"a": 4.052, "c": 9.994}, "sites": [["Ca", "2g", 0, 0.5, 0.2486], ["Ni", "1a", 0, 0, 0], ["Ir", "1b", 0.5, 0.5, 0], ["Ir", "2g", 0, 0.5, 0.6306], ["Si", "1c", 0.5, 0.5, 0.5], ["Si", "1d", 0, 0, 0.5], ["Si", "2g", 0, 0.5, 0.8751]], "relaxed_in": "r²SCAN", "starting_structure": "a calculated one from the Alexandria database"}, "values": {"mean_charges_e": {"Ca": 1.42, "Ni": -0.27, "Ir": -2.17, "Si": 0.98}, "charges_of_unlike_sites_e": {"Ir1": -1.92, "Ir2": -2.29, "Si1": 1.28, "Si2": 1.29, "Si3": 0.68}, "mean_basin_volumes_Å3": {"Ca": 12.4, "Ni": 14.1, "Ir": 25.9, "Si": 11.9}}, "ground_state": {"method": "r²SCAN", "program": "our DFT code", "energy_above_hull_meV_per_atom": 71, "magnetic_order": "none"}, "run_times": {"this_property": ["Our DFT code, r²SCAN single point with Bader charges (10 atoms, 576 k-points): 76 s on 4 vCPUs (AMD EPYC)."]}}